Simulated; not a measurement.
{"formula": "ScZrNi4Al2", "space_group": "P-6m2", "property": "surface energy and work function", "of": {"face": "(1 0 -1 1)", "terminations": ["Sc, with Ni at 0.53 Å beneath it as cut", "Al, with Zr at 0.26 Å beneath it as cut"]}, "method": {"name": "r²SCAN on a slab", "program": "dft", "known_error": "In our r²SCAN tests, work functions were 0.2 eV too low on average and up to 0.7 (37 faces of 16 crystals), and five elements' mean surface energies within 21% of measurement; compounds' are untested."}, "notes": ["The slab has no spin, so any moment that Ni would take up at the face is left out.", "The surface stress is rough: in our test on one face of a metal, it went from 0.8 to 1.9 N/m with the mesh and the thickness.", "The slab's two sides differ, so its energy and stress are their means, and any pair of numbers is in the order of the terminations.", "The slab is bare and stoichiometric. A learned potential (PET-OMat) chose its cut and starting positions, from which r²SCAN relaxed it, with its middle held. A reconstruction may have been missed, and no other thickness was tried."], "structure": {"cell": {"a": 4.062, "c": 8.07}, "sites": [["Sc", "1a", 0, 0, 0], ["Zr", "1d", "1/3", "2/3", 0.5], ["Ni", "2g", 0, 0, 0.3344], ["Ni", "2h", "1/3", "2/3", 0.1688], ["Al", "2i", "2/3", "1/3", 0.2463]], "relaxed_in": "r²SCAN", "starting_structure": "a calculated one from the Open Quantum Materials Database", "slab": {"atoms": 32, "thickness_A": 12.9, "surface_cell": {"a": 4.06, "b": 9.03, "gamma": 77.0}}}, "values": {"mean_surface_energy_J_per_m2": 2.12, "work_function_eV": [3.4, 3.67], "mean_tensile_surface_stress_averaged_over_directions_N_per_m": 1.2, "outer_atoms_move_out_from_slab_middle_A": [{"Sc": -0.3}, {"Al": -0.2}]}, "ground_state": {"method": "r²SCAN", "program": "dft", "energy_above_hull_meV_per_atom": 22, "magnetic_order": "none"}, "notes_on_the_results": {"notes": ["The cut breaks 14.0 Ni–Al (2.43 to 2.45 Å), 11.2 Sc–Al (3.07 Å), 8.4 Ni–Ni (2.70 Å), 8.4 Sc–Ni (2.70 to 2.71 Å), 8.4 Zr–Al (3.11 Å) and 8.4 Zr–Ni (2.67 to 2.70 Å) bonds per nm², for the two new faces together.", "Another cut of this face gives 2.15 J/m², as the mean of its two sides."]}, "run_times": {"this_property": ["The learned potential PET-OMat, first guess at the structure, which DFT may not use (8 atoms): 10 s on 4 vCPUs (AMD EPYC).", "The learned potential PET-OMat, screening and relaxations of candidate slabs, 3 runs (at most 112 atoms): from 63 s (1 face) to 2.5 min (13 faces) on 16 vCPUs, summing to 5.1 min.", "r²SCAN relaxation in a fixed cell, 5 runs (cell with vacuum): from 11 s (16 atoms, 81 k-points, 4 steps) to 2.6 min (64 atoms, 20 k-points, 6 steps) on 16 vCPUs (AMD EPYC), summing to 5.0 min.", "r²SCAN single point, 7 runs: from 14 s (16 atoms, 196 k-points, cell with vacuum) to 8.0 min (64 atoms, 42 k-points, cell with vacuum) on 16 vCPUs, summing to 14 min.", "r²SCAN single point, 3 runs (8 atoms): from 36 s to 3.7 min (both of those: 1,764 k-points) on 4 vCPUs (Intel Xeon), summing to 6.3 min.", "Together these used 6.8 vCPU-hours.", "These runs were for 5 cuts of its faces together."]}}